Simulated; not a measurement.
{"formula": "Ti5Co4Pd", "space_group": "P4/mmm", "property": "magnetic moments under pressure", "method": {"name": "r²SCAN, from cells of slightly less and more volume with the shape and atoms relaxed, at 0 K", "program": "dft", "known_error": "In our tests of r²SCAN on three strongly magnetic metals, the net moment's fall with pressure was within 12% of the measured one in two of them, but three times too small in YFe₂, and in 29 crystals whose d ln m/d ln V was 1 or more, another meta-GGA found no magnetic order in half, and typically differed by a factor of two in the rest."}, "notes": ["The remaining notes are on the crystal's structure and ground state.", "r²SCAN puts the magnetic metals Cr, Fe and Co too low in energy beside many of their compounds, so one that has been made can seem unstable, most of all where that element is among its competing phases.", "r²SCAN can give a metal moments that are too large, or that the real one lacks, and can choose the wrong order."], "values": {"log_moment_slope_with_log_volume": 2.39, "hydrostatic_bulk_modulus_GPa": 159}, "structure": {"cell": {"a": 2.993, "c": 15.414}, "sites": [["Ti", "1a", 0, 0, 0], ["Ti", "2g", 0, 0, 0.1931], ["Ti", "2g", 0, 0, 0.3866], ["Co", "2h", 0.5, 0.5, 0.0965], ["Co", "2h", 0.5, 0.5, 0.2903], ["Pd", "1d", 0.5, 0.5, 0.5]], "relaxed_in": "r²SCAN", "starting_structure": "a calculated one from the Alexandria database"}, "ground_state": {"method": "r²SCAN", "program": "dft", "energy_above_hull_meV_per_atom": 21, "magnetic_order": "antiferromagnetic"}, "notes_on_the_results": {"notes": ["With 2% less and more volume (steps of 0.02 in ln V), and the shape and atoms relaxed, in the same magnetic order, the pressure changes by +3.30 and −3.05 GPa, which is a bulk modulus of 159 GPa. Each 1% of volume changes a by 0.36% and c by 0.29%.", "The integral of the spin density's size, which is 0.81 μB per atom, changes by −4.90% when squeezed and by +4.67% when stretched, so d ln m/d ln V is 2.39."]}, "run_times": {"this_property": ["r²SCAN relaxation in a fixed cell, 7 runs (20 atoms, 324 k-points, spin-polarised): from 65 s (2 steps) to 91 s (3 steps) on 16 vCPUs (AMD EPYC), summing to 9.2 min."]}}